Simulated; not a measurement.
{"formula": "Ba2BiSbO6", "space_group": "Fm-3m", "property": "phonon spectrum", "method": {"name": "harmonic phonons by finite displacements in r²SCAN", "program": "Our DFT code for the forces and phonopy 4.13 for the interpolation, with our own scripts for the force constants and sums", "known_error": "In our tests of r²SCAN, 11 of 136 crystals with a measured structure had an imaginary mode, and in 7 crystals whose lowest mode was at 20i to 73i cm⁻¹, VASP's lay within 9 cm⁻¹ of it."}, "notes": ["The force constants are from frozen waves at 3 distinct wavevectors, on a superlattice that is at least 12 Å across.", "The LO–TO splitting is from Born charges and ε∞ found by perturbation theory in our DFT code with r²SCAN.", "The zone's boundary is listed only where a wave doubles the cell.", "The dispersion's lines are in the reciprocal axes of the conventional cell, and run from Γ up to the wave that doubles the primitive cell. A point with * is interpolated, which is least sure for the lowest branches, and can make a real mode imaginary. At ζ = 0 the longitudinal modes have their shift for that direction.", "A negative frequency is an imaginary one.", "The vibrations are calculated without spin–orbit coupling, which can shift them with such heavy atoms.", "The remaining notes are on the crystal's structure and ground state.", "A measured crystal that otherwise matches it is reported with a distortion to a lower symmetry, which the calculated one lacks.", "A real form can lie above another if it is made at high pressure or temperature. DFT can also misrank two forms, as r²SCAN puts rutile above anatase, and hcp Co above bcc.", "With spin–orbit coupling a gap in r²SCAN is usually too narrow, so it needn't be nearer the real one than the gap without."], "caution": "Some of these results are doubtful; see the notes after them.", "structure": {"cell": {"a": 8.578}, "sites": [["Ba", "8c", 0.25, 0.25, 0.25], ["Bi", "4a", 0, 0, 0], ["Sb", "4b", 0.5, 0.5, 0.5], ["O", "24e", 0.2678, 0, 0]], "relaxed_in": "r²SCAN", "starting_structure": "a calculated one from the Materials Project"}, "values": {"has_imaginary_modes": true, "most_imaginary_frequency_cm-1": -104, "most_imaginary_at": "Γ", "highest_frequency_cm-1": 712, "optical_frequencies_at_gamma_cm-1": [-104, -104, -104, 85, 85, 85, 87, 87, 87, 144, 144, 144, 193, 193, 193, 301, 301, 301, 332, 332, 332, 531, 531, 531, 552, 552, 708], "frequencies_at_zone_boundary_cm-1": {"X": [-71, 58, 58, 67, 67, 68, 91, 91, 104, 124, 125, 125, 125, 128, 128, 213, 213, 225, 303, 303, 321, 321, 371, 382, 528, 529, 529, 555, 677, 700], "L": [-31, 39, 39, 64, 64, 68, 75, 75, 85, 124, 124, 139, 139, 150, 174, 181, 231, 231, 308, 308, 317, 317, 357, 385, 425, 425, 603, 603, 677, 711]}, "dispersion_cm-1": {"(ζ, 0, 0)": {"ζ = 0": [-104, -104, -104, 0, 0, 0, 85, 85, 87, 87, 87, 108, 144, 144, 193, 193, 193, 220, 301, 301, 332, 332, 332, 362, 531, 531, 552, 552, 669, 708], "ζ = 1/2*": [-89, -32, -32, 48, 48, 77, 77, 78, 91, 91, 91, 118, 147, 147, 182, 203, 203, 210, 301, 301, 330, 330, 352, 364, 508, 527, 527, 552, 691, 709], "ζ = 1": [-71, 58, 58, 67, 67, 68, 91, 91, 104, 124, 125, 125, 125, 128, 128, 213, 213, 225, 303, 303, 321, 321, 371, 382, 528, 529, 529, 555, 677, 700]}, "(ζ, ζ, 0)": {"ζ = 0": [-104, -104, -104, 0, 0, 0, 85, 85, 87, 87, 87, 108, 144, 144, 193, 193, 193, 220, 301, 301, 332, 332, 332, 362, 531, 531, 552, 552, 669, 708], "ζ = 1/2*": [20, 27, 33, 57, 59, 70, 74, 78, 93, 97, 119, 133, 135, 150, 177, 196, 213, 233, 303, 305, 322, 322, 366, 374, 427, 524, 525, 605, 687, 707], "ζ = 1": [-71, 58, 58, 67, 67, 68, 91, 91, 104, 124, 125, 125, 125, 128, 128, 213, 213, 225, 303, 303, 321, 321, 371, 382, 528, 529, 529, 555, 677, 700]}, "(ζ, ζ, ζ)": {"ζ = 0": [-104, -104, -104, 0, 0, 0, 85, 85, 87, 87, 87, 108, 144, 144, 193, 193, 193, 220, 301, 301, 332, 332, 332, 362, 531, 531, 552, 552, 669, 708], "ζ = 1/4*": [-79, -68, -68, 45, 45, 72, 81, 81, 85, 99, 99, 109, 146, 146, 185, 206, 212, 212, 301, 301, 329, 329, 344, 374, 465, 465, 590, 590, 671, 712], "ζ = 1/2": [-31, 39, 39, 64, 64, 68, 75, 75, 85, 124, 124, 139, 139, 150, 174, 181, 231, 231, 308, 308, 317, 317, 357, 385, 425, 425, 603, 603, 677, 711]}}, "density_of_states": {"bin_width_cm-1": 40, "percent_of_modes": [2, 18, 13, 11, 4, 8, 0, 10, 5, 6, 1, 3, 2, 3, 4, 1, 1, 6], "percent_imaginary": 4.2}, "mean_frequency_cm-1": null, "zero_point_energy_meV_per_atom": null, "vibrational_entropy_J_per_K_mol_atoms": null, "isochoric_heat_capacity_J_per_K_mol_atoms": null}, "ground_state": {"method": "r²SCAN", "program": "our DFT code", "energy_above_hull_meV_per_atom": 7, "magnetic_order": "none"}, "notes_on_the_results": {"notes": ["There are imaginary modes at 3 of the 3 wavevectors that were calculated. The lowest calculated mode is 104i cm⁻¹ at Γ. It has 100% of its kinetic energy on O. O moves furthest. So the crystal would distort at 0 K, unless zero-point motion prevents it. Heat can make such a structure stable, which harmonic phonons can't show.", "The optical frequencies at Γ are without the shift of the longitudinal modes, which takes none above the highest.", "The sums over the modes don't count as values, since they need every mode to be real. With every imaginary mode, which is 4.2% of all, taken as a real one of the same size, the sums over the zone give a mean frequency of 250 cm⁻¹, a zero-point energy of 46.6 meV per atom, and at 298 K an entropy of 30.9 and a heat capacity of 21.3 J/(K·mol of atoms). The lowest gap in the spectrum runs from 235 to 300 cm⁻¹.", "The remaining notes are on the crystal's structure and ground state.", "The crystal lies 7 meV per atom above another structure of this formula, a measured one (COD 2100574) in space group R-3.", "Without spin–orbit coupling, a wide gap in r²SCAN of an oxide of Bi is typically within about 10% of the measured edge of absorption."]}, "run_times": {"this_property": ["Our DFT code, r²SCAN single point (10 atoms, 6×6×6 k-mesh): 10 s on 4 vCPUs (AMD EPYC).", "Our DFT code, r²SCAN single point, 12 runs: from 12 s (10 atoms, 6×6×6 k-mesh) to 29 s (20 atoms, 108 k-points) on 16 vCPUs (AMD EPYC), summing to 4.2 min.", "Our DFT code, r²SCAN DFPT permittivity and Born charges with their ground state (10 atoms, 4×4×4 k-mesh, further k-points of its own for the field's response): 21 s on 4 vCPUs (AMD EPYC).", "phonopy, phonon spectrum and thermal properties from given force constants (10 atoms): 2 s on 4 vCPUs (AMD EPYC).", "phonopy, phonon density of states from given force constants (10 atoms): 2 s on 4 vCPUs (AMD EPYC).", "phonopy, phonon dispersion from given force constants (10 atoms): 2 s on 4 vCPUs (AMD EPYC).", "Together these used 70 vCPU-minutes."]}}